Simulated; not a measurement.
{"formula": "HfZr2Ni3PdAs4", "space_group": "Pm", "property": "band gap", "method": {"name": "HSE06, without phonons or spin–orbit coupling, but for the values that name the coupling", "program": "dft", "known_error": "In our tests HSE06 closed several narrow gaps, of up to 0.3 eV, and an optical one of 0.75 eV. A zero can also be false where the real crystal has a lower symmetry."}, "values": {"band_gap_eV": 0.0, "band_gap_with_spin_orbit_eV": 0.0}, "structure": {"cell": {"a": 6.551, "b": 3.826, "c": 7.316, "beta": 90.09}, "sites": [["Hf", "1a", 0, 0, 0], ["Zr", "1a", 0.4866, 0, 0.8731], ["Zr", "1b", 0.9403, 0.5, 0.383], ["Ni", "1a", 0.0899, 0, 0.6335], ["Ni", "1b", 0.3002, 0.5, 0.1285], ["Ni", "1b", 0.8445, 0.5, 0.7513], ["Pd", "1a", 0.6067, 0, 0.2607], ["As", "1a", 0.2259, 0, 0.3189], ["As", "1a", 0.7181, 0, 0.5844], ["As", "1b", 0.2109, 0.5, 0.7927], ["As", "1b", 0.709, 0.5, 0.0558]], "relaxed_in": "r²SCAN", "starting_structure": "a calculated one from the Open Quantum Materials Database"}, "ground_state": {"method": "r²SCAN", "program": "dft", "energy_above_hull_meV_per_atom": 38, "band_gap_eV": 0.0, "band_gap_with_spin_orbit_eV": 0.0, "magnetic_order": "none"}, "notes_on_the_results": {"notes": ["The valence and conduction bands overlap, by at least 0.52 eV.", "When HSE06 is made self-consistent with spin–orbit coupling, any gap is still under 0.05 eV."]}, "run_times": {"this_property": ["HSE06 single point with band energies (11 atoms, 105 k-points, bands at 16 k-points): 75 s on 16 vCPUs (AMD EPYC).", "HSE06+SOC single point with band energies (11 atoms, 105 k-points, bands at 4 k-points): 4.3 min on 32 vCPUs (AMD EPYC).", "Together these used 2.6 vCPU-hours."]}}